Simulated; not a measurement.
{"formula": "Ca(AsF6)2", "space_group": "I-42d", "property": "band gap", "method": {"name": "HSE06, without phonons or spin–orbit coupling, but for the values that name the coupling", "program": "dft"}, "notes": ["Coordinates of k are in the reciprocal axes of the conventional cell."], "caution": "The crystal's structure or ground state is in some doubt; see the notes after the results.", "structure": {"cell": {"a": 7.779, "c": 15.618}, "sites": [["Ca", "4a", 0, 0, 0], ["As", "8c", 0, 0, 0.2197], ["F", "16e", 0.0413, 0.1459, 0.8643], ["F", "16e", 0.0454, 0.1538, 0.7069], ["F", "16e", 0.063, 0.2186, 0.2165]], "relaxed_in": "r²SCAN", "starting_structure": "a guess, made by putting other elements into another crystal's structure, and relaxing or resizing it with learned potentials"}, "values": {"band_gap_eV": 8.23, "gap_type": "direct", "valence_top_at": "Γ", "conduction_bottom_at": "Γ", "least_direct_gap_eV": 8.23, "band_gap_with_spin_orbit_eV": 8.23}, "ground_state": {"method": "r²SCAN", "program": "dft", "energy_above_hull_meV_per_atom": 0, "band_gap_eV": 6.63, "magnetic_order": "none"}, "notes_on_the_results": {"notes": ["The valence bands are as high at the zone-boundary point k = (0.5, 0, 0.5), to within 0.01 eV.", "Spin–orbit coupling doesn't change the gap in r²SCAN on this structure, and so is taken not to change HSE06's.", "The remaining notes are on the crystal's structure and ground state.", "Learned potentials relaxed some other structures of this formula and put them higher, and DFT didn't calculate them, so one may still be lower."], "on_the_method": {"known_error": "In our tests on 19 halides to which it gave over 6 eV, HSE06 was 2 eV narrower than the measured gap on average."}}, "run_times": {"this_property": ["HSE06 single point with band energies (30 atoms, 16 k-points, bands at 2 k-points): 35 s on 16 vCPUs (AMD EPYC).", "r²SCAN+SOC single point with band energies (30 atoms, 16 k-points, with a search for the band edges over many further k-points): 88 s on 16 vCPUs (AMD EPYC).", "Together these used 33 vCPU-minutes.", "Of these, the runs added for a study of the band edges with spin–orbit coupling (methods run: r²SCAN+SOC) used 23 vCPU-minutes.", "A calculation may also rest on runs that weren't added for it."]}}